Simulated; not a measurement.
{"material": "amorphous Si₈₀Al₂₀ oxynitride with 80% N", "nominal_atomic_percent": {"Al": 8.48, "N": 46.06, "O": 11.52, "Si": 33.94}, "how_its_cells_were_made": "The learned potential PET-MAD-S 1.6 cooled 6 melts of about 99 atoms (starting temperature 3900 to 4200 K) at 87 to 92 K/ps, with its pressure corrected to DFT's, to 45% of their starting temperature, and then to 300 K in a few ps. VASP, in r²SCAN+rVV10 without spin, then relaxed each glass's atoms and volume at 0 K. Springs kept the hot anions from pairing. So fast a quench leaves more disorder than a real glass has, and the composition may really crystallise or unmix.", "cell": "Number 4 of 6. One cell's values scatter about the glass's.", "atoms_in_the_cell": {"Al": 9, "N": 45, "O": 12, "Si": 33}, "structure": {"method": "A learned potential's quench, last relaxed in r²SCAN+rVV10 by our DFT code.", "cubic_cell_side_angstrom": 10.434, "positions_angstrom": {"Al": [[3.01, 3.0, 10.33], [0.03, 4.66, 2.6], [0.95, 9.51, 5.69], [2.57, 1.07, 4.93], [2.11, 5.87, 9.42], [8.18, 3.14, 10.37], [4.44, 5.4, 6.8], [6.78, 9.73, 2.88], [5.99, 5.08, 3.55]], "N": [[3.27, 2.31, 3.8], [5.04, 8.84, 7.57], [0.11, 0.32, 1.37], [6.22, 6.14, 7.87], [5.79, 4.83, 0.07], [9.63, 9.85, 6.13], [9.51, 4.56, 4.19], [3.42, 6.03, 5.32], [2.8, 9.35, 2.08], [5.26, 0.68, 2.53], [8.07, 6.27, 10.26], [3.56, 0.31, 7.68], [8.61, 1.94, 2.99], [1.88, 4.69, 3.02], [5.36, 8.58, 3.09], [8.44, 4.13, 1.55], [0.46, 2.62, 3.11], [7.42, 7.66, 6.25], [3.03, 4.82, 0.07], [0.81, 10.25, 8.94], [7.44, 8.51, 8.96], [9.98, 2.42, 0.07], [0.52, 4.84, 8.93], [8.83, 5.22, 6.77], [1.88, 7.64, 10.09], [3.82, 10.1, 4.88], [9.58, 7.32, 4.72], [5.81, 0.04, 9.9], [6.91, 6.35, 2.48], [1.96, 2.37, 8.92], [4.49, 7.31, 0.72], [1.36, 0.92, 6.41], [4.38, 5.81, 2.74], [7.07, 1.99, 0.81], [5.97, 3.35, 2.98], [0.77, 5.91, 6.35], [7.94, 3.98, 8.82], [9.87, 6.28, 2.01], [9.32, 2.44, 5.8], [10.37, 8.8, 2.65], [7.75, 9.49, 1.3], [6.28, 4.88, 5.43], [9.81, 2.03, 8.08], [2.25, 8.44, 6.46], [10.07, 7.42, 8.4]], "O": [[5.47, 2.02, 5.13], [9.76, 8.58, 0.01], [4.41, 2.09, 0.09], [1.66, 7.1, 3.61], [3.02, 6.13, 7.8], [7.83, 9.5, 4.2], [7.06, 2.6, 6.91], [3.48, 9.62, 9.99], [1.32, 0.02, 4.06], [8.54, 0.31, 9.54], [4.58, 3.69, 7.04], [2.14, 2.47, 1.31]], "Si": [[6.47, 7.93, 7.68], [4.42, 5.51, 0.66], [5.58, 1.26, 0.7], [8.25, 5.85, 1.52], [10.03, 1.09, 6.51], [5.41, 7.17, 2.23], [3.74, 9.43, 6.47], [8.5, 3.22, 7.34], [9.5, 2.86, 4.2], [6.87, 5.26, 9.36], [4.56, 9.97, 8.85], [7.39, 2.89, 2.21], [2.28, 6.72, 6.38], [2.01, 0.9, 8.06], [0.69, 8.54, 9.3], [5.83, 3.24, 6.12], [4.97, 2.12, 3.57], [7.23, 5.93, 6.43], [8.75, 7.56, 9.49], [1.22, 9.89, 2.51], [10.25, 5.83, 7.77], [4.15, 9.73, 3.2], [7.32, 9.81, 10.07], [3.17, 8.4, 0.56], [2.87, 5.89, 3.67], [0.48, 3.16, 9.08], [0.05, 7.27, 3.21], [2.13, 3.06, 2.79], [8.57, 8.65, 5.33], [9.42, 9.43, 1.45], [10.0, 0.92, 9.51], [9.82, 5.71, 5.34], [10.02, 1.88, 1.83]]}}, "density": {"method": "The volume that VASP's r²SCAN+rVV10 gave after the learned potential's quench.", "known_error": "It was 4% from the measured density (root mean square) in 45 oxide glasses and dense films.", "g_per_cm3": 2.91}, "thermal_conductivity": {"method": "Calculated by the harmonic theory of Allen and Feldman, in r²SCAN+rVV10 without spin, by our plane-wave PAW DFT code. That relaxed the cell's atoms again at its volume, to 0.003 eV/Å, and found its force constants by perturbation theory, at 500 eV and Γ. They were interpolated to 4×4×4 wavevectors, with the long-ranged forces of the Born charges. A mode's diffusivity sums its couplings to the others by the heat flux, and we gave that sum's delta function a Gaussian's standard deviation of 1.8 meV, which is four spacings of the lower half of the modes. The modes have Bose–Einstein statistics, and the structure is frozen at every temperature. Anharmonicity, the long free paths of sound waves, any electrons' heat and a film's interfaces are left out.", "known_error": "It usually reads low, and it failed its check on films. For about 55 bulk oxide glasses at room temperature, it gave a median 0.8 of the measured value, and 0.65 to 1.1 for eight in ten. About a quarter of those were measured as diffusivities, which we multiplied by our own heat capacities. For 19 oxide and nitride films the median was 0.8 too, but that range was 0.5 to 1.6, and it predicted the changes between one laboratory's films no better than assuming none. In–Zn and In–Ga–Zn oxides read 0.45 to 0.75, and no oxide of Hf or Zr could be checked. Other temperatures are nearly unchecked, and the cold values can be much lower still, as Si₃N₄'s was at 100 K.", "cautions": ["Some of these results are doubtful; see the notes after them."], "at_300_k_w_per_m_k": 1.31, "along_x_y_and_z_at_300_k_w_per_m_k": [1.4, 1.25, 1.27], "by_temperature_w_per_m_k": {"100 K": 0.481, "150 K": 0.776, "200 K": 1.0, "250 K": 1.18, "300 K": 1.31, "400 K": 1.48, "500 K": 1.59, "600 K": 1.65}, "notes_on_the_results": {"cautions": ["In this cell, halving or doubling the Gaussian changes the value at 100 K by 13%."]}}, "dielectric_response": {"method": "Perturbation theory in r²SCAN+rVV10 by our DFT code, on a shifted 2×2×2 mesh, with the ions' part from the harmonic modes at Γ. One soft mode can dominate that part in a cell.", "known_error": "These weren't themselves checked against measurements. In 356 oxide cells both constants were a median 2% above those of a method in VASP, whose static constant erred by about 25% against measured oxides. That one was 1.6 to 1.8 times too high for five of nine films with much La or Zr, and only 0.4 to 0.6 of the four highest measured constants, those of Nb₂O₅, SrTa₂O₆, LaLuO₃ and a bismuth borate.", "electronic_dielectric_constant": 3.76, "static_dielectric_constant": 8.33, "mean_born_charges_e": {"Al": 2.75, "N": -2.39, "O": -1.99, "Si": 3.24}}, "run_times": ["r²SCAN+rVV10 relaxation, perturbation theory with a field and Allen–Feldman sums in our DFT code (99 atoms): 358 s on 16 vCPUs (AMD EPYC)."]}